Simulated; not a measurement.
{"formula": "Ag3IrI2Cl6", "space_group": "C2/m", "property": "orbital make-up of the electronic states", "method": {"name": "r²SCAN+rVV10, with Löwdin's projections of the states", "program": "our DFT code", "known_error": "In our tests on 61 crystals, our DFT code and VASP agreed within 0.05 eV on a centre and 1 point on a share nine times in ten, but another choice of orbitals often changes a share by 10 to 60% of itself, and typically moves a centre by 0.1 eV, or by 0.3 for an early metal's d and 0.7 for a metal's p."}, "notes": ["Our DFT code projects the states on free atoms' orbitals, made orthogonal by Löwdin's method, and our own script averages over energy, so counts and shares are approximate.", "A shell's centre is the mean energy of the middle 80% of its filled states, over all its element's atoms, and its marks are the means around their 10% and 90% points. Its count includes its share of the bonds, so a formally empty shell has one too.", "Energies are from the Fermi level, and states are counted down to −12 eV, or −17 for I 5p and Cl 3p. A shell may have gaps between its marks, so its centre is a mean and needn't be a level. Weight in a distant band can pull a mark far out, and the centre too.", "Densities of states are of both spins, and are converged to about 5%, except beside narrow peaks and in dips. Those at the Fermi level are averaged over about 0.1 eV, so beside a steep edge they take in its tail.", "The rest of the states lies in shells that aren't named, such as most elements' outer s, or in no orbital, as between the atoms. Most metals' empty p shells aren't projected on, so their neighbours' counts and shares take in part of that weight.", "These states are calculated without spin–orbit coupling, which would split I 5p and Ir 5d."], "caution": "The crystal's structure or ground state is in some doubt; see the notes after the results.", "values": {"filled_shells": {"Ag 4d": {"electrons_per_atom": 9.8, "centre_eV": -3.09, "lower_mark_eV": -4.4, "upper_mark_eV": -1.5}, "Ir 5d": {"electrons_per_atom": 7.2, "centre_eV": -3.01, "lower_mark_eV": -5.6, "upper_mark_eV": -0.3}, "I 5p": {"electrons_per_atom": 5.2, "centre_eV": -2.19, "lower_mark_eV": -4.7, "upper_mark_eV": -0.4}, "Cl 3p": {"electrons_per_atom": 5.4, "centre_eV": -3.24, "lower_mark_eV": -5.5, "upper_mark_eV": -0.9}}, "states_at_the_fermi_level_per_eV_per_atom": 0.7, "mean_states_per_eV_per_atom_in_ranges_from_the_fermi_level": {"−1.5 to 0 eV": 0.94, "−0.3 to 0 eV": 0.74, "0 to 0.3 eV": 0.47, "0 to 1.5 eV": 0.11}, "shares_at_the_fermi_level_percent": {"I 5p": 30, "Cl 3p": 30, "Ir 5d": 19, "Ag 4d": 19, "the rest": 2}, "states_at_the_fermi_level_per_eV_per_atom_of_its_element": {"Ag 4d": 0.53, "Ir 5d": 1.59, "I 5p": 1.25, "Cl 3p": 0.42}}, "structure": {"cell": {"a": 13.954, "b": 7.25, "c": 5.852, "beta": 90.26}, "sites": [["Ag", "2a", 0, 0, 0], ["Ag", "4f", 0.25, 0.25, 0.5], ["Ir", "2d", 0, 0.5, 0.5], ["I", "4i", 0.1859, 0, 0.1796], ["Cl", "4i", 0.3682, 0, 0.7382], ["Cl", "8j", 0.0751, 0.2713, 0.7179]], "relaxed_in": "r²SCAN+rVV10", "starting_structure": "a calculated one from the Alexandria database"}, "ground_state": {"method": "r²SCAN+rVV10", "program": "our DFT code", "energy_above_hull_meV_per_atom": 30, "magnetic_order": "none"}, "notes_on_the_results": {"notes": ["Within 1.5 eV of the Fermi level the density of states, per eV and atom and averaged over about 0.1 eV, is highest (1.56) at −1.45 eV. It stays above half of that from −1.88 to −0.78 eV, which reaches beyond those 1.5 eV. Within 1.5 eV of the Fermi level it is lowest (0.000) at +1.35 eV.", "The remaining notes are on the crystal's structure and ground state.", "In our runs, under 1% of the halogen-rich crystals that began from a measured structure were metals without moments. So the real crystal may distort, split its valences or take moments, and have a gap, though HSE06 seldom opened one in such a metal's own structure."]}, "run_times": {"this_property": ["Our DFT code, r²SCAN+rVV10 single point with density of states (12 atoms, 6×6×6 k-mesh, 1,100-point k-mesh for the density of states): 58 s on 16 vCPUs (Intel Xeon)."]}}